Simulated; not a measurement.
{"formula": "Sr4Al6WO16", "space_group": "I-43m", "property": "surface energy and band edges", "of": {"face": "(1 0 0)", "termination": "half a plane of Sr4Al2, with 4 O at 0.89 Å beneath it as cut"}, "method": {"name": "r²SCAN on a slab", "program": "dft"}, "notes": ["The cut leaves half of one plane on each side, and a face that ends in a whole plane can have very different values.", "The cut breaks 13.2 Sr–O (2.66 to 2.71 Å) and 4.4 Al–O (1.74 Å) bonds per nm², for the two new faces together.", "The slab is bare and stoichiometric. A learned potential (PET-OMat) chose its cut and starting positions, from which r²SCAN relaxed it, with its middle held.", "The values leave out spin–orbit coupling.", "The remaining notes are on the crystal's structure and ground state.", "In a wide-gap oxide of Ti, V, Nb, Ta, Mo or W, the gap in r²SCAN is typically 0 to 15% below the measured edge of absorption, by our tests."], "caution": "Some of these results are doubtful; see the notes after them.", "structure": {"cell": {"a": 9.533}, "sites": [["Sr", "8c", 0.2469, 0.2469, 0.2469], ["Al", "12d", 0.25, 0.5, 0], ["W", "2a", 0, 0, 0], ["O", "8c", 0.3927, 0.3927, 0.3927], ["O", "24g", 0.1583, 0.1583, 0.4965]], "relaxed_in": "r²SCAN", "starting_structure": "a calculated one from the Materials Project", "slab": {"atoms": 81, "thickness_A": 14.3, "surface_cell": {"a": 9.53, "b": 9.53, "gamma": 90.0}}}, "values": {"surface_energy_J_per_m2": null, "ionisation_energy_eV": null, "electron_affinity_eV": null}, "ground_state": {"method": "r²SCAN", "program": "dft", "energy_above_hull_meV_per_atom": 22, "magnetic_order": "none"}, "notes_on_the_results": {"notes": ["More than 3.5 Å below the face, neighbouring atoms move 0.5 Å against each other as the slab relaxes, so it may no longer be a piece of this crystal. So its figures are unreliable, and none is given as a value."], "on_the_method": {"known_error": "None applies, since it gives no value."}}, "run_times": {"this_property": ["The learned potential PET-OMat, first guess at the structure, which DFT may not use (27 atoms): 8 s on 4 vCPUs (AMD EPYC).", "The learned potential PET-OMat, screening and relaxations of candidate slabs, 4 runs: from 4.7 min (at most 128 atoms, 1 face) to 9.5 min (at most 128 atoms, 6 faces) on 16 vCPUs, summing to 29 min.", "r²SCAN single point, 16 runs: from 11 s (27 atoms, 42 k-points) to 8.6 min (135 atoms, 35 k-points, cell with vacuum) on 16 vCPUs, summing to 30 min.", "r²SCAN single point, 2 runs (27 atoms): 21 s (54 k-points) and 45 s (36 k-points) on 4 vCPUs (Intel Xeon).", "r²SCAN relaxation in a fixed cell, 4 runs (4 k-points, cell with vacuum): from 28 s (81 atoms, 8 steps) to 2.6 min (81 atoms, 9 steps) on 16 vCPUs, summing to 4.7 min.", "r²SCAN single point with band energies (81 atoms, 9 k-points, bands at 20 k-points, cell with vacuum): 65 s on 16 vCPUs (AMD EPYC).", "r²SCAN single point with band energies (27 atoms, 3×3×3 k-mesh, bands at 1 k-point): 17 s on 4 vCPUs (Intel Xeon).", "HSE06 single point (27 atoms, 3×3×3 k-mesh): 29 s on 16 vCPUs (Intel Xeon).", "Together these used 18 vCPU-hours.", "These runs were for 6 cuts of its faces together."]}}